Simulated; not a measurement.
{"what": "the N 1s, Ti 2p and C 1s XPS lines at a defect", "defect": "N in place of C", "place": "2.1 Å inside the electrode from interface 1", "stack": "monoclinic HfO₂(001) between Ti₃AlC(001) electrodes", "series": ["XPS lines: The electrode's outermost C site at interface 1, in a stack of monoclinic HfO₂(001) between Ti₃AlC(001) electrodes, by what takes it"], "model": "The clean cell has 276 atoms and an area of 132 Å², with sides of 11.5 and 11.6 Å. It repeats the electrode and the oxide with no vacuum, so it's a shorted capacitor with two interfaces, whose outer planes of metal are 18.8 Å apart. The electrode is 5 atomic planes of cubic antiperovskite Ti₃AlC(001), ending in its planes of Ti and Al, as a stand-in for TiAlC. It's strained by −1.7% and −3.0% in the plane, to fit the oxide, which has r²SCAN's lattice. The oxide has its exact formula, with no further oxygen for the electrode. From interface 1 to 2, its planes of 10 cations have 10, 20, 20, 20, 20, 20 and 10 O atoms before, between and after them. The learned potential PET-MAD annealed its faces from 2200 K, with springs that kept the electrode whole and the layers from mixing. r²SCAN took the lowest of 2 such stacks, tried 14 local disturbances on it (none of the last round lowered it by over 0.06 eV), and relaxed its atoms and period. It is one model, and a real interface has many structures.", "method": "XPS binding energies by ΔSCF in VASP 6.6.1, with plane waves to 420 eV and PAW potentials, in the meta-GGA r²SCAN, the meta-GGA LAK and the GGA PBEsol, each self-consistent. A binding energy is the total energy with one core electron taken from one atom, less the ground state's, with the atoms held. The valence electrons relax about the hole. The hole is spherical and has no spin, and the other core electrons are frozen, so there are no multiplets, spin–orbit splittings, satellites or widths. The structures were relaxed beforehand in our DFT code's r²SCAN. The runs have the one k-point (¼, ¼, 0), 0.2 eV of Gaussian smearing and no spin. The electron goes to the Fermi level, so the cell stays neutral. The hole's periodic images are removed by this study's own model of a Gaussian charge between grounded plates, with the oxide's calculated optical permittivity. The metal's electrons screen the hole, partly on its own atom, whose gain is counted in the bands within about 1 eV of the Fermi level. Holes are made only in the metal and within about 5.5 Å of it, since in so small a cell a further one and its images can pull the oxide's conduction band down to the Fermi level. The defect has the lowest form that a search found near its site, from starts that were built by rule or proposed by learned potentials. It's named as it was built, and its bonds show what it became. Only a few of the added and near atoms have a hole. Most near ones were picked for a bond to an added atom or for the largest change of their potential in our DFT code, so they aren't typical. The Fermi level sets its charge. Its own images are removed by that model too, with the static permittivity and a charge that is fitted to the far atoms' levels. The PAW files are Al_GW, C, Hf_sv_GW, N, O and Ti_sv. Where mixing didn't settle, a run went on by direct minimisation, and any error from FEXCP is that first try's.", "known_errors": "Against measurements, this study's HSE06 values (r²SCAN's at metals) were off on average by 0.32 eV (28.4%) in 55 shifts of atoms at interfaces or defects (with the right sign in 50 of the 51 of 0.3 eV or more), 0.33 eV (12.1%) in 16 shifts between layers (with the right sign in 16 of the 16 of 0.3 eV or more) and 0.42 eV (42% of a typical shift of 1 eV) in 38 lines counted from another element's or from a metal's Fermi level. Our marks are 25% with nine right signs in ten for each of the first two groups, and 0.5 eV for the third. By those, the first misses. Without GeO₂'s values, whose miss led us to change Ge's PAW file, the first group was 0.29 eV (26.6%) off, and the first misses. 49 more measured values have no calculated one. A measured peak's assignment to a bonding is itself often inferred, and some were measured on another shell, as Ga's and Ge's 3d. As a test of the frozen core, HSE06's shifts between gas molecules were set against all-electron ΔSCF in PySCF: N 1s was, on average over 5 shifts, 0.07 eV (2%) off; Ti 2p was, in one shift, 0.29 eV (7%) too large; C 1s was, on average over 6 shifts, 0.09 eV (2%) off, mostly too large. The oxide's binding energies include this model's interface dipole, and are probably too high: against 18 measurements, such stacks' barriers for electrons in our DFT code's HSE06 were 0.8 eV off on average (25%) with oxidised interfaces and 1.3 eV (42%) with stoichiometric ones, mostly too low. In r²SCAN, in two stacks on Ru, a 4 × 4 mesh of k-points lowered the metal's line by 0.12 to 0.13 eV, which can be most of a metal atom's shift, and six of the oxide's by up to 0.06 eV (6% of a shift of 1 eV). In four stacks, twice the area moved eight of the oxide's lines by −0.07 to +0.12 eV. It raised most those whose hole draws part of an electron into the oxide, as happens where the barrier is low. ", "notes": ["With spin, our DFT code's r²SCAN gives some of the clean stack's atoms moments of up to 0.7 μB, which these runs lack."], "conventions": "A shift is positive where the binding energy is higher, and counts from a layer's mean line in the clean stack: Ti 2p and C 1s from that of the electrode. A mean line is that of the layer's regular inner atoms, with their mean initial state and the mean screening of up to three of them. In the oxide they are those 3 to 5.5 Å from the metal, which screens them more than it would a thick film, and so unevenly that this zero is uncertain by a few tenths of an eV. A shift's initial-state part is that of the core's Kohn–Sham level in the ground state, and its final-state part is the rest, which comes from how the hole is screened. Each binding energy is calculated as a difference from the same line in a gas, and put on an absolute scale by the measured N 1s at 405.56 eV in NH₃ (as given in Huang, J. Chem. Theory Comput., 20, 7990, 2024), Ti 2p₃/₂ at 465.4 eV in TiCl₄ (as given in Kahk, Faraday Discuss., 236, 364, 2022) and C 1s at 290.91 eV in CH₄ (as given in Huang, J. Chem. Theory Comput., 20, 7990, 2024). A shift uses no measured value. Bader charges are our DFT code's, in r²SCAN, without the hole. Atoms keep their numbers in the clean stack. A depth counts from the plane that divides two layers, which an interface's own atoms can lie on either side of. Added atoms follow the last. A change is an atom's binding energy with the defect, less its own in the clean stack. Places in Å count from the defect's centre, with z across the layers.", "mean_lines_of_the_clean_stack": [{"line": "Ti 2p", "layer": "electrode", "inner_atoms": 10, "of_which_a_hole_counts_in_the_mean": 1, "shift_eV": "the zero", "Ti 2p₃/₂ binding energy from the Fermi level, eV": {"r²SCAN": 454.18, "LAK": 454.11, "PBEsol": 454.59}, "standard_deviation_of_their_initial_state_shifts_in_PBEsol_eV": 0.14}, {"line": "C 1s", "layer": "electrode", "inner_atoms": 16, "of_which_a_hole_counts_in_the_mean": 1, "shift_eV": "the zero", "C 1s binding energy from the Fermi level, eV": {"r²SCAN": 281.98, "LAK": 282.0, "PBEsol": 282.34}, "standard_deviation_of_their_initial_state_shifts_in_PBEsol_eV": 0.04}], "the_same_atoms_in_the_clean_stack": [{"atom": "Ti84", "place": "in the electrode's outer plane at interface 1", "bonds_angstrom": {"C64": 2.09, "O98": 2.363, "Al89": 2.683, "Al83": 2.959, "Al85": 3.122}, "bader_charge": 1.09, "Ti 2p shift, eV": {"r²SCAN": 0.31, "LAK": 0.33, "PBEsol": 0.28}, "parts_of_PBEsol's_shift_eV": {"initial_state": 0.52, "final_state": -0.24}, "Ti 2p₃/₂ binding energy from the Fermi level, eV": {"r²SCAN": 454.49, "LAK": 454.44, "PBEsol": 454.86}}, {"atom": "C73", "place": "2.0 Å into the electrode from the electrode's outer plane at interface 1", "bonds_angstrom": {"Ti79": 2.029, "Ti72": 2.029, "Ti71": 2.048, "Ti74": 2.057, "Ti50": 2.112, "Ti90": 2.166}, "bader_charge": -2.29, "C 1s shift, eV": {"r²SCAN": 0.03, "LAK": 0.03, "PBEsol": 0.03}, "parts_of_PBEsol's_shift_eV": {"initial_state": 0.04, "final_state": -0.01}, "C 1s binding energy from the Fermi level, eV": {"r²SCAN": 282.01, "LAK": 282.03, "PBEsol": 282.37}}], "with_the_defect": [{"place": "2.1 Å into the electrode from the electrode's outer plane at interface 1", "new_bonds_angstrom": {"Ti44–N277": 2.07, "Ti62–N277": 2.03, "Ti63–N277": 2.0, "Ti65–N277": 2.04, "Ti72–N277": 2.02, "Ti84–N277": 2.08}, "atoms_with_a_hole": [{"atom": "N277", "which": "added", "place": "2.1 Å into the electrode from the electrode's outer plane at interface 1", "bonds_angstrom": {"Ti63": 2.003, "Ti72": 2.022, "Ti62": 2.033, "Ti65": 2.041, "Ti44": 2.065, "Ti84": 2.08}, "bader_charge": -2.0, "N 1s binding energy from the Fermi level, eV": {"r²SCAN": 397.24, "LAK": 397.16, "PBEsol": 397.5}}, {"atom": "Ti84", "which": "bonded to the added N", "place": "in the electrode's outer plane at interface 1", "bonds_angstrom": {"N277": 2.08, "O98": 2.473, "Al89": 2.733, "Al91": 2.781, "Al83": 2.908, "Al85": 3.031}, "bader_charge": 1.01, "Ti 2p shift, eV": {"r²SCAN": 0.19, "LAK": 0.19, "PBEsol": 0.2}, "parts_of_PBEsol's_shift_eV": {"initial_state": 0.48, "final_state": -0.28}, "Ti 2p₃/₂ binding energy from the Fermi level, eV": {"r²SCAN": 454.37, "LAK": 454.3, "PBEsol": 454.78}, "change_eV": {"r²SCAN": -0.12, "LAK": -0.14, "PBEsol": -0.08}, "parts_of_PBEsol's_change_eV": {"initial_state": -0.04, "final_state": -0.04}}, {"atom": "C73", "which": "4.1 Å from the defect's centre", "place": "2.0 Å into the electrode from the electrode's outer plane at interface 1", "bonds_angstrom": {"Ti72": 2.033, "Ti79": 2.039, "Ti71": 2.047, "Ti74": 2.053, "Ti50": 2.112, "Ti90": 2.163}, "bader_charge": -2.3, "C 1s shift, eV": {"r²SCAN": 0.04, "LAK": 0.05, "PBEsol": 0.05}, "parts_of_PBEsol's_shift_eV": {"initial_state": 0.06, "final_state": -0.01}, "C 1s binding energy from the Fermi level, eV": {"r²SCAN": 282.03, "LAK": 282.05, "PBEsol": 282.39}, "change_eV": {"r²SCAN": 0.02, "LAK": 0.02, "PBEsol": 0.02}, "parts_of_PBEsol's_change_eV": {"initial_state": 0.02, "final_state": 0.0}}], "near_atoms_angstrom": {"N277": [0.0, 0.0, 0.0], "Ti63": [1.33, -1.49, 0.05], "Ti72": [-1.44, 1.42, 0.05], "Ti62": [1.45, 1.43, -0.04], "Ti65": [-1.46, -1.42, 0.16], "Ti44": [-0.11, -0.08, -2.06], "Ti84": [0.0, 0.13, 2.08], "Al83": [2.89, -0.07, 1.85], "Al89": [0.01, 2.86, 1.93], "Al91": [-2.78, 0.09, 2.08], "Al43": [2.87, 0.0, -2.07], "Al51": [-2.88, 0.01, -2.1], "Al49": [0.02, 2.92, -2.05], "Al45": [-0.05, -2.88, -2.12], "Al85": [-0.08, -2.9, 2.13], "C58": [2.82, -2.87, -0.04], "C73": [-2.83, 2.9, 0.07]}, "PBEsol's initial-state changes of the near atoms' lines, with no hole, eV": {"Ti63 2p": 0.1, "Ti72 2p": 0.12, "Ti62 2p": 0.1, "Ti65 2p": 0.1, "Ti44 2p": 0.07, "Ti84 2p": -0.04, "Al83 2p": -0.01, "Al89 2p": 0.04, "Al91 2p": 0.01, "Al43 2p": 0.02, "Al51 2p": 0.01, "Al49 2p": 0.02, "Al45 2p": 0.01, "Al85 2p": 0.01, "C58 1s": 0.01, "C73 1s": 0.02}}], "agreement_of_the_functionals_on_the_changes": {"margin": 0.1, "all methods": {"on_each_atom's_sign": {"agree": 0, "disagree": 0, "too_close_to_tell": 2}, "on_each_pair's_order": {"agree": 0, "disagree": 0, "too_close_to_tell": 1}}, "LAK against r²SCAN": {"on_each_atom's_sign": {"agree": 1, "disagree": 0, "too_close_to_tell": 1}, "on_each_pair's_order": {"agree": 1, "disagree": 0}, "mean_difference": -0.01, "mean_absolute_difference_as_percent_of_the_mean_size": null, "mean_absolute_difference_in_changes_between_atoms_as_percent_of_their_mean_size": 14.3}, "PBEsol against r²SCAN": {"on_each_atom's_sign": {"agree": 0, "disagree": 0, "too_close_to_tell": 2}, "on_each_pair's_order": {"agree": 0, "disagree": 0, "too_close_to_tell": 1}, "mean_difference": 0.02, "mean_absolute_difference_as_percent_of_the_mean_size": null, "mean_absolute_difference_in_changes_between_atoms_as_percent_of_their_mean_size": 28.6}}, "median minutes for one hole on 32 CPUs, with each functional starting from the last one's orbitals": {"PBEsol": 16.6, "r²SCAN": 12.9, "LAK": 11.3}, "run_times": ["single points of the ground state in VASP, in PBEsol, then r²SCAN, then LAK, 2 runs (276 atoms): 4,278 to 4,424 s each on 32 vCPUs (AMD EPYC, Intel Xeon).", "single points with a core hole in VASP, in PBEsol, then r²SCAN, then LAK, 7 runs (276 atoms): 2,118 to 5,164 s each on 32 vCPUs (AMD EPYC, Intel Xeon)."]}